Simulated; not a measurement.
{"formula": "Rb4Mg3H10", "space_group": "Cmce", "property": "point defect", "of": {"defect": "Co on Mg's site", "site": ["Mg", "4a", 0, 0, 0]}, "method": {"name": "r²SCAN supercell at one k-point, searched from several starting structures in PBEsol, corrected for its size, and set against HSE06's band edges", "program": "VASP 6.6.1, with our DFT code for the band edges and the permittivity, and pydefect 0.10.1 for the correction", "known_error": "Twenty-nine levels of Ti to Cu, nearly all in tetrahedral semiconductors, were 0.2 eV from measured ones on average, but both in gaps of over 3.5 eV were 0.8 too high; formation energies were 0.5 eV off for Schottky and Frenkel pairs, nearly all in halides, and a like calculation of neutral oxygen vacancies was 0.8 eV off."}, "notes": ["The remaining notes are on the crystal's structure and ground state.", "The gap in r²SCAN is typically 20 to 30% too narrow, by our tests."], "caution": "Some of these results are doubtful; see the notes after them.", "structure": {"cell": {"a": 6.004, "b": 14.091, "c": 13.393}, "sites": [["Rb", "8f", 0, 0.04, 0.3611], ["Rb", "8f", 0, 0.243, 0.1042], ["Mg", "4a", 0, 0, 0], ["Mg", "8f", 0, 0.1239, 0.844], ["H", "8e", 0.25, 0.3856, 0.25], ["H", "8f", 0, 0.0252, 0.1447], ["H", "8f", 0, 0.2426, 0.3554], ["H", "16g", 0.2135, 0.0988, 0.9616]], "relaxed_in": "r²SCAN", "starting_structure": "a calculated one from the Materials Project"}, "values": {"host_band_gap_eV": 4.46, "stable_charges": [3, 1, 0, -1], "further_charges_may_be_stable": true, "transition_levels": [{"charges": "+3/+1", "above_valence_band_eV": 0.66, "below_conduction_band_eV": 3.8}, {"charges": "+1/0", "above_valence_band_eV": 3.25, "below_conduction_band_eV": 1.21}, {"charges": "0/-1", "above_valence_band_eV": 3.7, "below_conduction_band_eV": 0.76}], "formation_energy_with_fermi_level_at_valence_band_top_eV": {"+3": -4.09, "+1": -2.76, "0": 0.49, "-1": 4.2}, "formation_energy_with_fermi_level_in_mid_gap_eV": -0.53, "growth_for_these_energies": {"chemical_potentials_from_elements_at_0_K_eV": {"Co": 0.0, "Mg": 0.0}, "in_equilibrium_with": ["elemental Co", "elemental Mg", "solid Rb₂MgH₄ (structure by analogy)"]}, "unpaired_electrons": {"+3": null, "+1": 0, "0": 1, "-1": 2}, "capture_of_a_carrier": {"charge_before": 0, "captures": "hole", "zero_phonon_line_eV": 3.25, "relaxation_energy_eV": 1.07, "mean_phonon_energy_meV": 144, "huang_rhys_factor": null, "classical_barrier_to_nonradiative_capture_eV": 1.12, "emission_peak_if_radiative_eV": 2.19, "emission_width_at_300_K_eV": 0.93}}, "ground_state": {"method": "r²SCAN", "program": "our DFT code", "energy_above_hull_meV_per_atom": 0, "magnetic_order": "none"}, "notes_on_the_results": {"notes": ["Charges from +3 to −1 were calculated, in a supercell of 102 atoms whose images lie 11.4 Å apart. There, at one mean-value k-point, away from Γ, VASP relaxed 24 defect structures with PBEsol, and then, with r²SCAN, the best at each charge that the defect held. A relaxation stops, often at its first step in the second functional, once it is predicted to gain under 4 meV more in the first or 8 meV in the second, and that gain is counted. One that runs out of steps may have up to 50 meV left. The size correction (after Kumagai and Oba) uses a static permittivity of 6.8 to 10.8 by axis. Of two sites it is on the one that is lowest at a charge of +1, by 0.87 eV in PBEsol. Its other charges were started only there, and on another site its levels may differ.", "Aligned by the mean electrostatic potential, HSE06's valence-band top lies 0.39 eV below r²SCAN's, and its conduction-band bottom 0.12 eV above r²SCAN's, whose gap is 3.95 eV with the supercell's settings. Unless it is said below, a deep level stays put while those edges move, so its depth changes by that edge's shift.", "The level (+3/+1) takes more than one electron at once (negative U), and there the charge +2 lies 1.20 eV higher.", "At a charge of +1, it has 6 H at 1.55 Å, where Mg had 6 H at 1.96 Å. At a charge of 0, with one unpaired electron and 84% of the atoms' spin on one Co, it has 6 H at 1.61 to 1.79 Å, where Mg had 6 H at 1.96 Å. At a charge of +3, it has 7 H at 1.49 to 1.54 Å, where Mg had 6 H at 1.96 Å, and 3 H atoms have moved 2.4 to 3.1 Å off their sites. At a charge of −1, with two unpaired electrons and 93% of the atoms' spin on one Co, it has 6 H at 1.83 Å, where Mg had 6 H at 1.96 Å.", "By these energies the crystal can't form from H₂ at 1000 K and 1 bar (−0.71 eV for H), so the growth that needs the least of that gas is taken, whether or not it is the best.", "At a charge of 0 the defect can capture a hole from the valence-band top, which frees 3.25 eV. The atoms then move, by 2.3 amu^½ Å in mass-weighted distance, and give 1.07 eV to phonons, so the emission peaks at 2.19 eV. Of that relaxation, 0.32 eV is the correction for the cell's size, mostly for the ions' polarisation beyond it. The motion and its forces are only those within the cell. By the forces that set off that motion, the phonons' mean energy is 144 meV, and so the Huang–Rhys factor is 7.4. That makes the band 0.93 eV wide at half its height in the cold, and 0.93 eV at 300 K. The two states' parabolas cross 1.1 eV up, which is the classical barrier to capture without light. Any error in HSE06's gap passes into these energies. Stiff modes rule the phonons' mean energy, and far softer ones the atoms' motion, so that Huang–Rhys factor can't be trusted. This isn't the light of a transition within Co's own d or f shells, which wasn't calculated. The hole is taken from its band's edge, though by this method it first traps itself in this crystal, by 0.47 eV, which would lower the zero-phonon line by as much. In our tests in GaN, this method's emission peaks were 0.15 to 0.9 eV too low.", "Where Co has a partly filled d or f shell, its levels are less sure, since r²SCAN misplaces such a shell. At a charge of +3 a state with two unpaired electrons lay lowest in PBEsol, but had some of its charge in a band. So the one that was kept, with no unpaired electrons, may be an excited state, and that charge more stable than it seems.", "With the Fermi level at the valence-band top, the formation energy is −2.22 eV at a charge of +2. By these runs that charge is never stable.", "With the Fermi level less than 2.76 eV above the valence-band top, or less than 0.27 eV below the conduction-band bottom, its energy is below zero, so it would form until it had pushed the Fermi level back.", "The size correction reaches 1.9 eV, so the energy at a charge of +3 is less sure. No charge more positive than +3 was calculated, though it may reach one, so a level may be missing, and the formation energy too high. Only the nearest neighbours are listed, so longer bonds may be left out. HSE06 often makes so wide a gap too narrow, by a few tenths of an eV or, in the widest, by over 2 eV, so levels may lie further from one edge or both than is given, and one just inside the true gap may be missed. The edges' error also passes into the formation energies of charged states, and of those with a shallow or localised carrier."]}, "run_times": {"this_property": ["Our DFT code, r²SCAN single point (34 atoms, 16 k-points): 17 s on 4 vCPUs (Intel Xeon).", "Our DFT code, HSE06 single point with band energies (34 atoms, 12 k-points, bands at 4 k-points): 3.0 min on 16 vCPUs (Intel Xeon).", "Our DFT code, r²SCAN single point with band energies (34 atoms, 40 k-points, bands at 4 k-points): 16 s on 16 vCPUs (Intel Xeon).", "Our DFT code, r²SCAN DFPT Γ-point phonons, permittivity and Born charges with their ground state (34 atoms, 16 k-points, further k-points of its own for the field's response): 1.7 min on 16 vCPUs (Intel Xeon).", "pydefect, finite-size charge corrections, 28 runs: 2 to 4 s each on 4 vCPUs (AMD EPYC), summing to 72 s.", "Its runs, timed or not, include those on the perfect crystal, and any on an element, but not those behind its hull of competing phases."]}}